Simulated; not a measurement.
{"formula": "YN", "space_group": "Fm-3m", "property": "elastic stiffness", "method": {"name": "r²SCAN, from the stresses under strains of about 1% with the atoms relaxed, at 0 K", "program": "dft", "known_error": "In our tests of r²SCAN on semiconductors and insulators without moments, the bulk modulus was typically 6% from the measured one (167 crystals), and the shear modulus 4%, mostly too high (57)."}, "notes": ["The constants are the independent ones, in Voigt's notation.", "The first three moduli are a polycrystal's, as Hill's means of Reuss's and Voigt's bounds, and they give the sound speeds and the Debye temperature. The hydrostatic bulk modulus is a single crystal's, in the limit of zero pressure. The minimum conductivity is Cahill's estimate of what vibrations alone would carry in the same solid fully disordered, at high temperature, and isn't the crystal's.", "An elastically stable crystal can still have unstable vibrations."], "values": {"bulk_modulus_GPa": 170, "shear_modulus_GPa": 129, "young_modulus_GPa": 308, "poisson_ratio": 0.2, "elastically_stable": true, "elastic_constants_GPa": {"C11": 336, "C12": 86.5, "C44": 132}, "density_g_per_cm3": 5.82, "hydrostatic_bulk_modulus_GPa": 170, "bulk_modulus_bounds_GPa": [170, 170], "shear_modulus_bounds_GPa": [129, 129], "universal_anisotropy_index": 0.0, "bulk_over_shear_modulus": 1.32, "young_moduli_along_x_y_z_GPa": [300, 300, 300], "linear_compressibilities_along_x_y_z_per_TPa": [1.97, 1.97, 1.97], "longitudinal_sound_speed_km_per_s": 7.65, "transverse_sound_speed_km_per_s": 4.7, "mean_sound_speed_km_per_s": 5.19, "debye_temperature_K": 631, "minimum_lattice_thermal_conductivity_W_per_m_K": 1.6}, "measured": ["Measured: density 5.89 g/cm³ (X-ray density).", "Measured: density 5.9 g/cm³ (cubic, theoretical density)."], "structure": {"cell": {"a": 4.896}, "sites": [["Y", "4a", 0, 0, 0], ["N", "4b", 0.5, 0.5, 0.5]], "relaxed_in": "r²SCAN", "starting_structure": "a measured one from the Crystallography Open Database"}, "ground_state": {"method": "r²SCAN", "program": "dft", "energy_above_hull_meV_per_atom": 0, "magnetic_order": "none"}, "notes_on_the_results": {"notes": ["The remaining notes are on the crystal's structure and ground state.", "At its size, the gap in r²SCAN is typically 20 to 40% too narrow, by our tests, and can be under half the real one."]}, "run_times": {"this_property": ["r²SCAN relaxation in a fixed cell for the elastic constants, 2 runs (2 atoms, 12×12×12 k-mesh, 1 step): 5 s each on 4 vCPUs (Intel Xeon)."]}}